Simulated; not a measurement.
{"formula": "NbRu4Ga3", "space_group": "Pmmm", "property": "electric field gradients and quadrupole couplings", "method": {"name": "r²SCAN", "program": "dft", "known_error": "In our tests on 74 crystals, 83 quadrupole couplings of various elements lay typically 10% from the measured ones, and within 25% four times in five, though small ones can be far off."}, "notes": ["The gradients are for atoms at rest. Vzz is the tensor's principal value of largest size. A coupling is the size of eQVzz/h, for the isotope's tabulated quadrupole moment Q (Stone, IAEA, INDC(NDS)-0833, 2021). A site's number counts its element's sites in the structure's order."], "caution": "Some of these results are doubtful; see the notes after them.", "structure": {"cell": {"a": 3.099, "b": 4.289, "c": 8.468}, "sites": [["Nb", "1a", 0, 0, 0], ["Ru", "1f", 0.5, 0.5, 0], ["Ru", "1h", 0.5, 0.5, 0.5], ["Ru", "2s", 0.5, 0, 0.2512], ["Ga", "1c", 0, 0, 0.5], ["Ga", "2r", 0, 0.5, 0.2526]], "relaxed_in": "r²SCAN", "starting_structure": "a calculated one from the Alexandria database"}, "values": {"sites": {"Nb": {"Vzz_1e21_V_per_m2": 3.56, "asymmetry": 0.23, "isotope": "93Nb", "quadrupole_coupling_size_MHz": 27.5, "highest_NQR_line_MHz": 4.57}, "Ru1": {"Vzz_1e21_V_per_m2": -4.99, "asymmetry": 0.09, "isotope": "101Ru", "quadrupole_coupling_size_MHz": 55.6, "highest_NQR_line_MHz": 16.6}, "Ru2": {"Vzz_1e21_V_per_m2": -0.81, "asymmetry": 0.83, "isotope": "101Ru", "quadrupole_coupling_size_MHz": 8.96, "highest_NQR_line_MHz": 2.44}, "Ru3": {"Vzz_1e21_V_per_m2": -4.58, "asymmetry": 0.07, "isotope": "101Ru", "quadrupole_coupling_size_MHz": 50.9, "highest_NQR_line_MHz": 15.3}, "Ga1": {"Vzz_1e21_V_per_m2": 0.8, "asymmetry": 0.34, "Vzz_axis": "along c", "isotope": "69Ga", "quadrupole_coupling_size_MHz": 3.31, "highest_NQR_line_MHz": 1.69}, "Ga2": {"Vzz_1e21_V_per_m2": 1.36, "asymmetry": 0.6, "Vzz_axis": "along a", "isotope": "69Ga", "quadrupole_coupling_size_MHz": 5.64, "highest_NQR_line_MHz": 2.98}}}, "ground_state": {"method": "r²SCAN", "program": "dft", "energy_above_hull_meV_per_atom": 53, "magnetic_order": "none"}, "notes_on_the_results": {"notes": ["By Löwdin's projections, Ga1's p orbital along the axis of Vzz holds 0.71 electrons, and the two across it 0.73 each on average; Ga2's p orbital along the axis of Vzz holds 0.72 electrons, and the two across it 0.78 each on average. These counts move charge from anions to cations, so they compare only between sites with like neighbours, and to about 0.03 electron. In our tests an imbalance of under 0.2 electron followed the gradient poorly.", "At Nb, Ru1, Ru2 and Ru3, a coarser mesh of k-points may change the gradient by up to a quarter, or by 0.04 × 10²¹ V/m² where it is small.", "Where the asymmetry is near 1, Vzz's sign and axis say little."]}, "run_times": {"this_property": ["r²SCAN single point with electric field gradients, 2 runs (8 atoms): 14 s (1,650 k-points) and 24 s (3,458 k-points) on 16 vCPUs (AMD EPYC).", "r²SCAN single point (8 atoms, 704 k-points): 31 s on 4 vCPUs (AMD EPYC).", "Together these used 12 vCPU-minutes."]}}